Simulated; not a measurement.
{"material": "amorphous Sb₂₁S₆₅Te₁₄", "nominal_atomic_percent": {"S": 65.0, "Sb": 21.0, "Te": 14.0}, "how_its_cells_were_made": "A learned potential (a NEP) cooled 6 melts of about 100 atoms (starting temperature 1200 K) at 0.7 K/ps, under 0.3 GPa, and another, PET-MAD, annealed them. VASP, in r²SCAN+rVV10 without spin, then relaxed each glass's atoms and volume at 0 K. The melts were cooled under a load, which was chosen to bring six trial glasses near their measured densities. So fast a quench leaves more disorder than a real glass has, and the composition may really crystallise or unmix.", "cell": "Number 1 of 6. One cell's values scatter about the glass's.", "atoms_in_the_cell": {"S": 63, "Sb": 20, "Te": 14}, "structure": {"method": "A learned potential's quench, last relaxed in r²SCAN+rVV10 by our DFT code.", "cubic_cell_side_angstrom": 13.879, "positions_angstrom": {"S": [[3.03, 3.24, 6.28], [12.11, 13.8, 10.86], [2.2, 9.12, 4.62], [9.52, 8.11, 10.59], [0.05, 3.13, 4.32], [13.1, 0.99, 7.87], [12.82, 7.47, 1.19], [10.64, 2.51, 9.46], [7.71, 1.43, 13.6], [6.47, 13.28, 3.42], [8.86, 1.66, 5.02], [0.96, 11.58, 9.64], [5.8, 10.22, 12.48], [3.66, 13.35, 5.55], [10.34, 6.88, 3.55], [1.19, 9.27, 12.28], [2.56, 7.66, 1.36], [4.52, 13.09, 0.38], [9.44, 11.65, 11.49], [4.39, 2.0, 9.69], [6.36, 3.37, 3.18], [8.7, 9.49, 0.48], [12.63, 9.75, 4.35], [1.96, 4.56, 9.3], [12.6, 4.47, 13.07], [1.18, 0.23, 2.99], [11.95, 0.9, 3.21], [12.11, 2.3, 4.75], [0.5, 13.32, 13.1], [4.93, 0.22, 12.47], [0.74, 10.68, 1.52], [9.76, 6.17, 13.64], [4.23, 7.1, 11.72], [3.92, 10.08, 7.59], [9.77, 8.56, 6.73], [0.93, 0.35, 6.88], [1.26, 4.57, 1.48], [7.64, 5.43, 5.92], [6.7, 8.92, 9.66], [5.16, 0.58, 8.41], [6.93, 0.12, 12.13], [0.25, 6.49, 4.28], [12.13, 11.88, 7.43], [0.0, 3.14, 12.19], [9.99, 3.0, 1.49], [5.65, 8.03, 4.89], [13.21, 13.27, 3.66], [6.57, 7.58, 8.11], [7.73, 4.98, 10.75], [7.48, 3.1, 9.99], [7.11, 11.03, 6.59], [12.27, 9.95, 9.9], [12.58, 6.42, 8.95], [11.28, 5.08, 6.33], [8.9, 2.91, 8.48], [3.01, 6.66, 6.99], [9.34, 11.63, 4.05], [5.59, 10.32, 2.19], [6.25, 7.04, 1.07], [13.46, 7.61, 7.57], [4.61, 4.17, 2.5], [10.79, 13.35, 0.49], [11.68, 13.81, 6.85]], "Sb": [[5.86, 11.09, 8.7], [7.4, 8.66, 2.54], [6.68, 11.65, 0.4], [3.48, 7.0, 4.53], [10.13, 1.73, 13.19], [7.19, 8.17, 12.88], [9.85, 10.28, 9.43], [11.65, 7.45, 5.61], [11.93, 7.82, 10.99], [13.04, 4.88, 2.73], [8.81, 6.5, 7.83], [5.04, 10.45, 5.4], [9.56, 4.74, 4.56], [0.79, 11.79, 7.17], [4.15, 4.34, 8.15], [0.69, 6.29, 13.66], [1.21, 4.88, 6.92], [8.83, 0.16, 3.15], [0.59, 8.53, 2.78], [2.74, 9.93, 0.23]], "Te": [[5.14, 1.21, 4.29], [9.73, 0.04, 10.32], [10.09, 4.73, 11.69], [0.48, 1.61, 0.23], [12.08, 12.27, 12.72], [2.14, 1.26, 10.38], [2.68, 8.46, 10.54], [4.85, 3.45, 0.11], [3.0, 12.49, 10.49], [2.61, 12.33, 3.62], [3.28, 4.73, 12.26], [10.92, 10.39, 2.76], [8.32, 4.79, 1.21], [6.78, 1.42, 6.64]]}}, "density": {"method": "The volume that VASP's r²SCAN+rVV10 gave after the learned potential's quench.", "known_error": "It was about 4% under the measured density in 32 chalcogenide glasses and films.", "g_per_cm3": 3.88}, "thermal_conductivity": {"method": "Calculated by the harmonic theory of Allen and Feldman, in r²SCAN+rVV10 without spin, by our plane-wave PAW DFT code. That relaxed the cell's atoms again at its volume, to 0.003 eV/Å, and found its force constants by perturbation theory, at 300 eV and Γ. They were interpolated to 4×4×4 wavevectors. The long-ranged forces of the Born charges are left out in this cell, where the filled and empty levels at that k-point, which may be a defect's, lie within 0.5 eV, and the levels there are smeared by 0.05 eV. A mode's diffusivity sums its couplings to the others by the heat flux, and we gave that sum's delta function a Gaussian's standard deviation of 0.48 meV, which is four spacings of the lower half of the modes. The modes have Bose–Einstein statistics, and the structure is frozen at every temperature. Anharmonicity, the long free paths of sound waves, any electrons' heat and a film's interfaces are left out.", "known_error": "It usually reads low, and it failed its check on changes. For about 35 chalcogenide glasses and films at room temperature, it gave a median of about 0.75 of the measured value, and 0.6 to 1.15 for eight in ten. Most bulk selenides read about 0.7, as did Ge₂Sb₂Te₅, the best-measured film, while one laboratory's films and two Te-rich glasses mostly read high. It followed the changes among bulk Ge–Ga–Se glasses, but among like tellurides it did worse than assuming none. Other temperatures are unchecked, and many such glasses soften or crystallise below 600 K.", "at_300_k_w_per_m_k": 0.156, "along_x_y_and_z_at_300_k_w_per_m_k": [0.145, 0.168, 0.155], "by_temperature_w_per_m_k": {"100 K": 0.134, "150 K": 0.146, "200 K": 0.151, "250 K": 0.154, "300 K": 0.156, "400 K": 0.158, "500 K": 0.159, "600 K": 0.159}}, "run_times": ["r²SCAN+rVV10 relaxation, perturbation theory and Allen–Feldman sums in our DFT code (97 atoms): 588 s on 16 vCPUs (AMD EPYC)."]}